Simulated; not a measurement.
{"formula": "Ba2DyReO6", "space_group": "Fm-3m", "property": "band gap", "method": {"name": "HSE06, without phonons or spin–orbit coupling", "program": "our DFT code", "known_error": "In our one test on a magnet of a 4d or 5d metal HSE06's gap was about 2 eV wider than the measured one, and in 44 magnetic insulators of 3d metals it missed by 0.7 eV on average."}, "notes": ["Whether the gap is direct is judged in the zone of the magnetic cell, which is twice as large as the crystal's primitive cell and folds its bands.", "Real 4f levels can lie within the gap, and absorb light below it.", "HSE06 with spin–orbit coupling isn't set up here for magnets.", "Spin–orbit coupling, which is left out, may change this gap.", "The remaining notes are on the crystal's structure and ground state.", "Dy is calculated as trivalent, with its 4f electrons held in the core, so their moment and levels are left out. Its PAW file is pslibrary's, regenerated with an added f projector that was set by agreement with VASP.", "Without a U, r²SCAN can turn an insulating oxide or halide with moments into a metal.", "The ground state's values with spin–orbit coupling are our DFT code's without it, plus the changes that VASP finds in r²SCAN, since our DFT code can't add it with our PAW files that hold 4f electrons in the core.", "The magnetic orders were compared without spin–orbit coupling, which is strong on Re, and can change which is lowest.", "r²SCAN can give a metal moments that are too large, or that the real one lacks, and can choose the wrong order."], "caution": "Some of these results are doubtful; see the notes after them.", "structure": {"cell": {"a": 8.381}, "sites": [["Ba", "8c", 0.25, 0.25, 0.25], ["Dy", "4a", 0, 0, 0], ["Re", "4b", 0.5, 0.5, 0.5], ["O", "24e", 0.2657, 0, 0]], "relaxed_in": "r²SCAN", "starting_structure": "a calculated one from the Open Quantum Materials Database"}, "values": {"band_gap_eV": 0.74, "gap_type": "indirect", "least_direct_gap_eV": 1.28, "band_gap_with_spin_orbit_eV": null}, "ground_state": {"method": "r²SCAN", "program": "our DFT code", "energy_above_hull_meV_per_atom": 0, "band_gap_eV": 0.0, "band_gap_with_spin_orbit_eV": 0.0, "magnetic_order_without_4f_moments": "antiferromagnetic"}, "notes_on_the_results": {"notes": ["HSE06's state is the lower of two that were found with the d or f orbitals filled differently, by 21 meV per atom.", "HSE06 can hold up moments and open a false gap in a compound of a 4d or 5d metal that is really a metal, as many ruthenates and molybdates are.", "The structure was relaxed as a metal's, since r²SCAN leaves it no gap.", "The remaining notes are on the crystal's structure and ground state.", "The Re ions lie on a symmetry axis and, by a rough count from the net moment, may have their d level partly filled. Uniform strains that split it led to no clearly lower state, but no run started from a Jahn–Teller distortion that alternates from ion to ion. So r²SCAN could have missed a gap that needs such a distortion, or an order of the orbitals or charges.", "Spin–orbit coupling takes the ground state's density of states at the Fermi level from 0.41 to 0.29 per eV per atom."]}, "run_times": {"this_property": ["Our DFT code, HSE06 single point with band energies (20 atoms, 64 k-points, bands at 5 k-points, spin-polarised): 9.4 min on 16 vCPUs (AMD EPYC).", "Our DFT code, HSE06 single point with band energies (20 atoms, 64 k-points, bands at 5 k-points, spin-polarised): 8.3 min on 32 vCPUs (AMD EPYC).", "Our DFT code, PBEsol+U single point, 4 runs (20 atoms, 16 k-points, spin-polarised): 8 to 13 s each on 4 vCPUs (AMD EPYC), summing to 44 s.", "Our DFT code, PBEsol+U search for the lowest filling of the orbitals (20 atoms, 16 k-points, spin-polarised, light settings): 1.9 min on 4 vCPUs (AMD EPYC).", "Together these used 7.1 vCPU-hours."]}}